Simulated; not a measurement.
{"formula": "CsRbAgAs", "space_group": "P2_1/m", "property": "band gap", "method": {"name": "HSE06, without phonons or spin–orbit coupling, but for the values that name the coupling", "program": "dft", "known_error": "In our tests on 80 compounds of Cu or Ag, HSE06 missed the measured gap by 0.35 eV on average, and was usually too narrow."}, "notes": ["Coordinates of k are in the reciprocal axes of the conventional cell."], "structure": {"cell": {"a": 6.487, "b": 6.218, "c": 6.991, "beta": 106.41}, "sites": [["Cs", "2e", 0.4535, 0.25, 0.8194], ["Rb", "2e", 0.8051, 0.25, 0.4915], ["Ag", "2a", 0, 0, 0], ["As", "2e", 0.2287, 0.25, 0.2612]], "relaxed_in": "r²SCAN+rVV10", "starting_structure": "a calculated one from the Open Quantum Materials Database"}, "values": {"band_gap_eV": 1.68, "gap_type": "indirect, but nearly direct", "valence_top_at": "Γ", "conduction_bottom_at": "zone-boundary point k = (0, 0, 0.5)", "least_direct_gap_eV": 1.69, "least_direct_gap_at": "Γ", "band_gap_with_spin_orbit_eV": 1.68}, "ground_state": {"method": "r²SCAN+rVV10", "program": "dft", "energy_above_hull_meV_per_atom": 1, "band_gap_eV": 1.28, "magnetic_order": "none"}, "notes_on_the_results": {"notes": ["Spin–orbit coupling doesn't change the gap in r²SCAN on this structure, and so is taken not to change HSE06's."]}, "run_times": {"this_property": ["HSE06 single point with band energies (8 atoms, 72 k-points, bands at 5 k-points): 29 s on 16 vCPUs (Intel Xeon).", "r²SCAN single point, 2 runs (8 atoms): 14 s (36 k-points) and 28 s (150 k-points) on 4 vCPUs (Intel Xeon).", "r²SCAN single point with band energies (8 atoms, 36 k-points, bands at 99 k-points): 10 s on 16 vCPUs (Intel Xeon).", "r²SCAN single point with band energies (8 atoms, 36 k-points, bands at 21 k-points): 17 s on 4 vCPUs (Intel Xeon).", "r²SCAN+SOC single point with band energies (8 atoms, 36 k-points, with a search for the band edges over many further k-points): 20 s on 16 vCPUs (Intel Xeon).", "Together these used 20 vCPU-minutes.", "Of these, the runs added for a study of the band edges with spin–orbit coupling (methods run: r²SCAN, r²SCAN+SOC) used 12 vCPU-minutes.", "A calculation may also rest on runs that weren't added for it."]}}